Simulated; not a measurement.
{"formula": "Sr2ZnPN", "space_group": "P2_1/m", "property": "Seebeck coefficient against doping and temperature", "of": {"carriers": "electrons"}, "method": {"name": "Boltzmann equation at a constant relaxation time, on r²SCAN's bands with spin–orbit coupling", "program": "The DFT code and BoltzTraP2 26.3.1", "known_error": "In our only tests with gaps over 1 eV in r²SCAN, on three oxides and TiCoSb, whose gaps reach 2.2 eV, it fell short of all 14 measured coefficients, typically by a third."}, "notes": ["BoltzTraP2 interpolated the bands from 665 k-points that symmetry leaves distinct, and misses further points near the edges by about 1 meV.", "Each mass is that of one parabolic band with as many electrons and the same conductivity or Seebeck coefficient. Those are of the electrons alone, and count the undoped crystal's own among them.", "The values without an axis are for grains of all orientations side by side. In so low a symmetry the axes are the conductivity's principal ones, which are found anew at each doping and temperature.", "While one sign of carrier conducts, the coefficient depends on how the relaxation time changes with energy, and not on its length. The second set of values has scattering in proportion to the density of states, which in doped crystals missed measurements by more, nearly always falling short, and sometimes had the wrong sign.", "The highest power factor is sought among the dopings of 10¹⁷ to 10²¹ per cm³ that give the coefficient the carriers' own sign, and leave the Fermi level within 0.5 eV of the gap.", "Doping only moves the Fermi level in the static crystal's bands, which is crude at 10²¹ per cm³. Phonon drag and polarons are left out, and whether the crystal can be so doped or so heated isn't calculated.", "The remaining notes are on the crystal's structure and ground state.", "The gap in r²SCAN is typically 20 to 30% too narrow, by our tests."], "caution": "Some of these results are doubtful; see the notes after them.", "values": {"net_doping_per_cm3": [1e+18, 1e+19, 1e+20, 1e+21], "seebeck_coefficient_microvolt_per_K": {"300 K": [-595, -397, -206, -55], "600 K": [-674, -476, -280, -102], "900 K": [-674, -520, -324, -137]}, "seebeck_coefficient_with_scattering_by_density_of_states_microvolt_per_K": {"300 K": [-545, -349, -168, -26], "600 K": [-631, -433, -238, -62], "900 K": [-532, -476, -281, -97]}, "seebeck_coefficient_by_axis_microvolt_per_K": {"best conducting": {"300 K": [-593, -395, -204, -49], "600 K": [-666, -468, -271, -118], "900 K": [-652, -538, -342, -159]}, "second": {"300 K": [-603, -405, -212, -62], "600 K": [-686, -488, -292, -87], "900 K": [-698, -505, -307, -114]}, "third": {"300 K": [-581, -384, -195, -51], "600 K": [-664, -466, -270, -90], "900 K": [-677, -509, -312, -124]}}, "conductivity_over_relaxation_time_1e18_per_ohm_m_s": {"300 K": [0.032, 0.32, 3.1, 27], "600 K": [0.029, 0.29, 2.8, 24], "900 K": [0.026, 0.25, 2.5, 22]}, "conductivity_over_relaxation_time_by_axis_1e18_per_ohm_m_s": {"best conducting": {"300 K": [0.045, 0.45, 4.4, 35], "600 K": [0.039, 0.39, 3.8, 34], "900 K": [0.036, 0.34, 3.4, 32]}, "second": {"300 K": [0.037, 0.37, 3.7, 35], "600 K": [0.036, 0.36, 3.6, 31], "900 K": [0.033, 0.32, 3.2, 26]}, "third": {"300 K": [0.014, 0.14, 1.3, 11], "600 K": [0.012, 0.12, 1.1, 9.3], "900 K": [0.01, 0.099, 0.97, 8.0]}}, "undoped_seebeck_coefficient_microvolt_per_K": {"600 K": 428, "900 K": 294}, "undoped_seebeck_coefficient_with_scattering_by_density_of_states_microvolt_per_K": {"600 K": 855, "900 K": 586}, "undoped_seebeck_coefficient_by_axis_microvolt_per_K": {"best conducting": {"600 K": 739, "900 K": 498}, "second": {"600 K": -472, "900 K": -316}, "third": {"600 K": -277, "900 K": -271}}, "undoped_conductivity_over_relaxation_time_1e18_per_ohm_m_s": {"600 K": 0.00011, "900 K": 0.0091}, "undoped_conductivity_over_relaxation_time_by_axis_1e18_per_ohm_m_s": {"best conducting": {"600 K": 0.00024, "900 K": 0.02}, "second": {"600 K": 6e-05, "900 K": 0.0046}, "third": {"600 K": 3.1e-05, "900 K": 0.0024}}, "undoped_carriers_of_each_sign_per_cm3": {"600 K": 1200000000000000.0, "900 K": 1.1e+17}, "fermi_level_above_the_conduction_band_bottom_eV": {"300 K": [-0.11, -0.05, 0.01, 0.16], "600 K": [-0.28, -0.17, -0.04, 0.14], "900 K": [-0.48, -0.3, -0.11, 0.11]}, "conductivity_mass_in_electron_masses": {"300 K": [0.88, 0.88, 0.9, 1.0], "600 K": [0.98, 0.98, 0.99, 1.2], "900 K": [1.1, 1.1, 1.1, 1.3]}, "seebeck_mass_in_electron_masses": {"300 K": [2.2, 2.2, 2.2, 1.9], "600 K": [2.0, 2.0, 2.0, 1.8], "900 K": [1.9, 1.9, 1.9, 1.8]}, "highest_power_factor_over_relaxation_time_1e10_W_per_m_K2_s": {"300 K": 14, "600 K": 30, "900 K": 43}, "doping_at_that_power_factor_per_cm3": {"300 K": 2e+20, "600 K": 4e+20, "900 K": 6e+20}, "seebeck_coefficient_at_that_power_factor_microvolt_per_K": {"300 K": -153, "600 K": -165, "900 K": -172}, "gap_of_these_bands_eV": 1.19}, "structure": {"cell": {"a": 6.794, "b": 3.947, "c": 8.505, "beta": 108}, "sites": [["Sr", "2e", 0.1826, 0.25, 0.3794], ["Sr", "2e", 0.2042, 0.25, 0.966], ["Zn", "2e", 0.5281, 0.25, 0.7475], ["P", "2e", 0.6753, 0.25, 0.3003], ["N", "2e", 0.824, 0.25, 0.8264]], "relaxed_in": "r²SCAN", "starting_structure": "a calculated one from the Alexandria database"}, "ground_state": {"method": "r²SCAN", "program": "dft", "energy_above_hull_meV_per_atom": 0, "magnetic_order": "none"}, "notes_on_the_results": {"notes": ["The undoped crystal's own electrons and holes change the coefficient by 10 μV/K or more up to 10¹⁸ per cm³ at 900 K, and the second set's often at heavier doping and lower temperature too. Those values hang on the gap, and on giving electrons and holes the same relaxation time. r²SCAN usually makes a gap too narrow. HSE06 gives these bands a gap of 1.69 eV.", "The bands have a gap of 1.19 eV, against a gap of 1.20 eV without spin–orbit coupling.", "Within 0.3 eV of their bottom, the conduction bands have minima at a point near k = (0.33, 0.5, −0.29) (2 valleys, shared by 2 bands). Here k is in the reciprocal axes of the conventional cell. Valleys with a barrier of under 15 meV between them count as one.", "The undoped values hang on the gap, and the coefficient above all on the assumption that electrons and holes have the same relaxation time. At 600 K they hold only for a perfect crystal, since a real one's defects can outnumber so few carriers. At 600 K the coefficient can be tens of μV/K off, since the sums count no state over 18 kT from the Fermi level. At 300 K the gap is too wide for the sums to give them."]}, "run_times": {"this_property": ["r²SCAN+SOC single point with band energies, 4 runs (10 atoms, 48 k-points): from 18 s (bands at 56 k-points) to 36 s (bands at 181 k-points) on 16 vCPUs (AMD EPYC), summing to 1.8 min.", "BoltzTraP2, band interpolation and Boltzmann transport (10 atoms, 9 bands, 665 irreducible k-points): 21 s on 4 vCPUs (Intel Xeon).", "BoltzTraP2, band interpolation and search for valleys (10 atoms, 9 bands, 665 irreducible k-points): 17 s on 4 vCPUs (Intel Xeon).", "Together these used 32 vCPU-minutes."]}}